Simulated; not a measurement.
{"formula": "SrNi4Al8", "space_group": "I4/mmm", "property": "optical response and colour of a metal", "method": {"name": "r²SCAN", "program": "dft", "known_error": "In our tests on 21 metals, its reflectance near 633 nm missed the measured one by 4 percentage points in the median, but by 19 to 28 in copper, TiN and AuAl₂, and in an earlier test by 38 in VN."}, "notes": ["The spectrum is that of independent particles, without local fields or spin–orbit coupling. The free electrons' damping isn't calculated, but taken as 0.1 eV. The transitions between bands are smeared by 0.1 eV, and their lifetimes, which would smooth peaks and dips, are left out.", "A reflectance is a flat surface's at normal incidence, and the colour is that of its mirror reflection in daylight. They and ε are means over polarisations. The film is free-standing and has that mean ε, and the sunlight is AM1.5G. The sphere is far smaller than the wavelength, and a value for a range is a mean over photon energy. The dip is the lowest clear local minimum from 390 to 750 nm, and its place is only rough.", "The lowest plasmon is taken as the first energy at which ε₁ rises through zero with an ε₂ under 2, or under 5 if that zero is sharp. The strongest peak of energy loss can lie far higher. Over 8 eV ε₁ often grazes zero, so the plasmon can be many eV wide, and another zero could have counted. Its energy hasn't been tested against measurement."], "values": {"unscreened_plasma_energy_of_free_electrons_eV": 4.01, "least_unscreened_plasma_energy_over_polarisations_eV": 3.45, "polarisation_of_plasmon_and_onset": "across c", "lowest_plasmon_eV": 15.95, "interband_onset_eV": null, "reflectance_percent": {"450 nm": 55, "550 nm": 48, "633 nm": 46, "650 nm": 47}, "permittivity_at_633_nm": {"ε1": 2.9, "ε2": 14}, "dip_in_reflectance": {"wavelength_nm": 610, "reflectance_percent": 45}, "interband_ε2": {"0.5 eV": 69, "0.75 eV": 47, "1 eV": 38, "1.25 eV": 36, "1.5 eV": 19, "2 eV": 14, "3 eV": 20, "5 eV": 9.6}, "colour_CIELAB": {"L*": 75, "a*": 0, "b*": -7, "C*": 7}, "sunlight_absorbed_by_an_opaque_piece_percent": 41, "daylight_through_a_10_nm_film_percent": 26, "width_of_hyperbolic_range_eV": 0.0, "absorption_of_a_small_sphere_in_water_um2_per_um3": {"400 to 700 nm": 12, "700 to 1350 nm": 5.7}, "mean_interband_ε2_from_800_to_2500_nm": 39}, "structure": {"cell": {"a": 8.659, "c": 5.074}, "sites": [["Sr", "2a", 0, 0, 0], ["Ni", "8f", 0.25, 0.25, 0.25], ["Al", "8i", 0.3459, 0, 0], ["Al", "8j", 0.2734, 0.5, 0]], "relaxed_in": "r²SCAN", "starting_structure": "a guess, made by putting other elements into a known structure and scaling its cell"}, "ground_state": {"method": "r²SCAN", "program": "dft", "energy_above_hull_meV_per_atom": 70, "magnetic_order": "none"}, "notes_on_the_results": {"notes": ["The free electrons' plasma energy is 4.01 eV (4.3 across c and 3.5 along c). The plasmon is given for light polarised across c, where the crystal conducts best. That polarisation's ε₁ first rises through zero at 1.95 eV, but with an ε₂ of 14 that is too damped to count as a plasmon. The lowest zero that is sharp, or has little loss, is the plasmon at 15.95 eV.", "Up to 8 eV, the mean ε₂ of the transitions between bands has a local peak of 22 at 2.6 eV. For light polarised across c, the ε₂ of the transitions between bands is already over 1 at 0.3 eV, the lowest energy that is looked at, so no onset is given. A clear window, in which it stays under 1 just above the plasmon, is looked for only where the plasmon lies under 5 eV.", "At 633 nm, depending on the polarisation, it reflects 48% across c and 41% along c, a contrast of 6 points by the unrounded values.", "Between 0.5 and 5 eV, a small sphere of it in water absorbs with its most prominent peak at 1.88 eV, where its cross-section for each volume is 13 μm² per μm³ and ε is −1.9 + 14i for the polarisation that absorbs most. By 5 eV that cross-section has risen further, to 54. The sphere's plasmon needs ε₁ near −3.5 and a small ε₂.", "From 1.38 eV to 1.95 eV, ε₁ is negative for one polarisation and positive for another, and that is the widest of several such stretches. But to count as hyperbolic it has to be larger in size than ε₂ in both, and no such range is 0.05 eV wide. Within that stretch it comes nearest at 1.75 eV, where ε is −6.2 + 15i across c and 6.1 + 14i along c."]}, "run_times": {"this_property": ["r²SCAN single point with independent-particle optics (13 atoms, 320 k-points, 80-point k-mesh for the optics, 139 bands, k·p interpolation between the k-points): 76 s on 4 vCPUs (AMD EPYC)."]}}